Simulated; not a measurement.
{"defect": "Si in place of Ga", "passivant": "H", "place": "3.7 Å into the In₀.₅Ga₀.₅As from interface 1, the upper cation-terminated (001) face of In₀.₅Ga₀.₅As under Al₂O₃", "stack": "Al₂O₃ on cation-terminated In₀.₅Ga₀.₅As(001)", "series": ["H beside an impurity on one Ga site of In₀.₅Ga₀.₅As (at Ga86) in a stack of Al₂O₃ on cation-terminated In₀.₅Ga₀.₅As(001), by the impurity"], "model": "The clean cell has 262 atoms and is 11.8 × 11.7 Å in the plane. It repeats 19 Å of In₀.₅Ga₀.₅As and 13 Å of amorphous Al₂O₃, with no vacuum. The cell is a periodic stack of 19 Å of In₀.₅Ga₀.₅As(001), at its own r²SCAN lattice in the plane, and 13 Å of amorphous Al₂O₃, of about 3.2 g/cm³. The alloy is ordered, with In and Ga in alternate planes that are normal to the interface. The channel's two faces have 19 In–O, 14 Ga–O and 2 Ga–H bonds. The film has just enough oxygen to close every shell. The learned potentials NEP89 and PET-MAD melted the film and cooled it over about 140 ps, with restraints that kept the faces' chosen bonds, the layers and a small dipole, and kept it from crystallising. It was chosen from several such quenches for a clean gap and a weak field in the channel, in r²SCAN. r²SCAN made and undid 12 defects in it, to let it settle, and relaxed its atoms and its period. A real interface has many local structures, and this is only one model. The disorder of so small a cell leaves a built-in field of about 0.5 V/nm in the film, in HSE06, which shifts its levels with depth.", "method": "Plane-wave PAW DFT in our DFT code, with waves that fade out about a cutoff of 510 eV and end at 561, the one k-point (¼, ¼, ¼) and 0.01 eV of Gaussian smearing. The meta-GGA r²SCAN and the screened hybrid HSE06 each relaxed all the atoms, at a fixed lattice. The learned potential PET-MAD, which knows no charge, relaxed 46 starts of the bare defect and 92 with the passivant, and proposed their forms. Rough neutral single points, and then the relaxed states' orbitals, suggested which charges could be stable with the Fermi level between about -0.2 and 1.2 eV on HSE06's scale below. No charge past ±4 was tried, nor past ±2 in a cell that differs from the clean one only by an O atom or an added H. r²SCAN relaxed the likeliest forms, and any that were built by rule, with the charge +3, +2, +1, 0 or −1 when bare and +2, +1 or 0 with the passivant. In each charge that the bare defect or the passivated one held, it also relaxed any new form among the lowest two that another learned potential found from those forms and 32 or more distortions. For the bare and the passivated defect that search had two rounds, whose starts and forms are counted together, repeats included. The second had more and other distortions, and handed up to twice as many forms to r²SCAN. HSE06 relaxed the lowest of them, and further starts. Each charge's lowest state was then solved again with a free spin and a search for lower electronic states. A charge counts only if it stays at the defect, and its periodic images are removed by this study's own solution of Komsa and Pasquarello's model for layered dielectrics. The single points are only of the charges that HSE06 holds. So small a cell can't show a shallow level. A layer's band edges are calculated apart, in the same functional on a k-mesh, and lined up by the potential at its inner atoms. They are the bulk material's, and lack a thin layer's confinement, though a monolayer's are those of the lone sheet. A crystal's have r²SCAN's shift from spin–orbit coupling, which nothing else has, and a glass's lie in the tails of its bands. No energy has vibrations or temperature.", "known_errors": "Against 10 measured activation energies of H₂'s reaction with dangling bonds and of the H's loss, with zero-point terms, HSE06 was 0.35 eV off on average (16% of their size). That missed our marks, but beat predicting no change between like cases. The others' mean misses were: HISS 0.36 eV (17%), r²SCAN 0.39 eV (18%). At the Si and Ge of a channel, its barriers counted from H₂ in the gas were on average 0.33 eV too low (21%), and its energies to free an H atom 0.48 eV too high (18%). Some of the measured barriers count from H₂ dissolved in the oxide, which could move that first error by 0.1 eV (6%) either way. Those are all in Si, SiGe, SiC or SiO₂, and no other material's, passivant's or step's energy was checked. r²SCAN's anharmonic X–H stretches were on average 2.6% from 12 measured ones, some of them on free surfaces. That failed our check, as it did no better between like cases than predicting no change. Against 10 measured levels of dangling bonds at Si and SiC under SiO₂, HSE06 was 0.58 eV off on average (28% of the gap). That failed our check, as it did no better between like cases than predicting no change. On Si its +1/0 levels were on average 0.31 eV too low (28%), and its 0/−1 levels 0.13 eV too high (12%). On SiC those of a C adatom over a second-layer C, which may not be the measured centre, were 2.01 eV too high (62%). Against 46 measured levels of main-group defects in bulk crystals, placed in the middle of such stacks' channels, HSE06 gave a value for 43, and was 0.13 eV off on average (7% of the gap). That missed our marks, but beat predicting no change between like cases. Against 24 measured levels of transition metals placed likewise, HSE06 was 0.18 eV off on average (13% of the gap). That passed our check. Against 9 measured levels in insulators, which are less surely assigned, HSE06 gave a value for 7, and was 0.54 eV off on average (8% of the insulator's calculated gap), mostly too low. That missed our marks, but beat predicting no change between like cases. Against 36 measured valence offsets at insulators, HSE06 was 0.73 eV off on average (36% of their size), mostly too low. That missed our marks, but beat predicting no change between like cases. HSE06's isotropic hyperfine couplings were a median of 22% from 9 measured ones. That missed our marks, but beat predicting no change between like cases. This stack's HSE06 barrier for holes from In₀.₅Ga₀.₅As into amorphous Al₂O₃, as a mean over its interfaces, is 0.50 eV (19%) under one laboratory's measurement. This stack's HSE06 barrier for electrons from the valence edge of In₀.₅Ga₀.₅As into amorphous Al₂O₃, as a mean over its interfaces, is 0.08 eV (2%) under the median of 2 laboratories' measurements. A 4×4 k-mesh moved r²SCAN's formation energies of seven defects by up to 0.03 eV (about 1%) in a stack on Si that is 12 Å wide, and a Si vacancy's by 0.18 eV (about 5%) in one of 11 Å. The search for forms had one round unless the method says two, and it can miss a lower one, above all in a glass. After one round, a harder search put some charge over 0.1 eV lower in r²SCAN in 18 of 70 random defects, by 0.55 eV on average (19% of those formation energies) and up to 1.3. After two, a third round did so in 8 of 50 others, by 0.47 eV on average (23% of those formation energies) and up to 1.0. A state with fewer than two unpaired electrons had our DFT code's light search for lower electronic states, and its standard one lowered none of 180 such states. In 139 defects, VASP's r²SCAN levels on the same structures differed by 0.02 eV on average (0.8% of the first layer's HSE06 gap). In 73 cases drawn at random, a wider search from another seed found a passivated form over 0.1 eV lower in r²SCAN for 21, by up to 3.44 eV (74% of its binding energy). In 69 cases, VASP's r²SCAN binding energy on the same structures differed by 0.03 eV on average (0.5%).", "notes": ["In HSE06's charge +2 the passivant isn't bonded to Si263, as it is in the rest. A level between the two sorts moves the passivant, which may have a barrier.", "The lone interstitial: In HSE06's charge +1 it brings the new bond As58–H263.", "At a level outside the gap of In₀.₅Ga₀.₅As, one of the two charges would in time give its carrier to those bands. It stays at the defect here, since this thin cell's gap is wider or its own atoms hold it.", "Bare: In HSE06's charge 0 and −1 the stack has rebonded well beyond the defect, and an atom over 5 Å away has moved by over 1 Å. Its energy and levels include that rearrangement.", "With the passivant: In HSE06's charge +2 the stack has rebonded well beyond the defect, and an atom over 5 Å away has moved by over 1 Å. Its energy and levels include that rearrangement."], "conventions": "Edges, levels and orbitals count from each functional's own valence edge of In₀.₅Ga₀.₅As, where that layer comes nearest to the bare defect, though a lone interstitial inside that layer counts from the edge at its own place. A built-in field makes that edge vary with depth, which moves any energy that changes the charge. A binding energy is what it takes to remove the passivant, and a reaction energy is negative where passivation gives energy off. An energy at an edge or at mid-gap has the Fermi level there in In₀.₅Ga₀.₅As, and each defect in its lowest held charge. Atoms keep their numbers in the clean stack, added ones follow those, and z runs across the layers. Each near atom is at its periodic image nearest the defect, so a bond may cross the cell's edge. An IAO charge is an atom's charge in our DFT code's intrinsic atomic orbitals.", "band_edges_eV": {"HSE06": {"In₀.₅Ga₀.₅As": {"valence": 0.0, "conduction": 0.52}, "amorphous Al₂O₃": {"valence": -2.38, "conduction": 3.05}}, "HISS": {"In₀.₅Ga₀.₅As": {"valence": 0.0, "conduction": 0.84}, "amorphous Al₂O₃": {"valence": -2.89, "conduction": 3.62}}, "TASK": {"In₀.₅Ga₀.₅As": {"valence": 0.0, "conduction": 0.83}, "amorphous Al₂O₃": {"valence": -1.92, "conduction": 4.2}}, "r²SCAN": {"In₀.₅Ga₀.₅As": {"valence": 0.0, "conduction": 0.19}, "amorphous Al₂O₃": {"valence": -1.76, "conduction": 2.61}}, "G₀W₀ from HSE06, in the bulk crystal, on HSE06's scale, with no like correction to the defect's levels": {"known_error": "G₀W₀'s edges aren't shown to be better than the hybrids'. It has no vertex terms or vibrations, its gap of Si is 1.41 eV, or 26% over the 1.12 measured at room temperature, and a start from r²SCAN made seven crystals' gaps 6 to 15% narrower.", "In₀.₅Ga₀.₅As": {"valence": -0.53, "conduction": 0.14}}}, "binding_energy_eV": {"against a free H atom": {"with both in charge +1": {"HSE06": 0.91, "r²SCAN": 1.06}, "with both in charge 0": {"HSE06": 2.29, "HISS": 2.37, "r²SCAN": 2.3}, "at the valence edge": {"HSE06": 1.9, "HISS": 2.0, "r²SCAN": 1.73}, "at the conduction edge": {"HSE06": 1.53, "HISS": 1.66}}, "against interstitial H, as found at one place 7.3 Å into the In₀.₅Ga₀.₅As": {"at the valence edge, where HSE06 gives that the charge +1": {"HSE06": 0.29, "r²SCAN": 0.23}, "at mid-gap, where HSE06 gives that the charge +1": {"HSE06": 0.29, "r²SCAN": 0.23}, "at the conduction edge, where HSE06 gives that the charge +1": {"r²SCAN": 0.23}}}, "reaction_energy_at_mid-gap_eV": {"exchanging atoms with H₂ molecules": {"HSE06": 0.63, "HISS": 0.68, "r²SCAN": 0.7}}, "effect on the gap of In₀.₅Ga₀.₅As": {"bare, it has the charge +1 across the gap, as a fixed charge or an ionised donor; with the passivant, it has a deep level in the gap": ["HSE06", "HISS", "TASK"], "bare, it has the charge +1 across the gap, as a fixed charge or an ionised donor; with the passivant, it has the charge +2 across the gap, as a fixed charge or an ionised donor": ["r²SCAN"]}, "lowest_held_charges_as_the_Fermi_level_rises_through_that_gap": {"bare": {"HSE06": ["+1"], "HISS": ["+1"], "TASK": ["+1"], "r²SCAN": ["+1"]}, "passivated": {"HSE06": ["+2", "0"], "HISS": ["+2", "0"], "TASK": ["+2", "0"], "r²SCAN": ["+2"]}}, "charge_transition_levels_eV": {"bare": {"+1/−1": {"HSE06": 1.15, "HISS": 1.4, "TASK": 1.03, "r²SCAN": 0.88}}, "passivated": {"+2/+1, which are never the lowest together in HSE06": {"HSE06": 0.98, "HISS": 1.06, "TASK": 0.8, "r²SCAN": 0.67}, "+1/0, which are never the lowest together in HSE06": {"HSE06": -0.1, "HISS": 0.13, "TASK": -0.36, "r²SCAN": -0.28}}}, "agreement_of_the_functionals": {"spread_of_the_binding_energy_at_mid-gap": "0.06 eV, or 4% of HSE06's binding energy", "all_give_the_reaction_with_the_elements_one_sign": true}, "bare_at_mid-gap_in_HSE06": [{"charge": "+1", "net_spin_moment_mu_B": 0, "atoms": [{"atom": "Si263", "bonds_angstrom": {"As95": 2.356, "As80": 2.394, "As94": 2.395, "As77": 2.403}, "bond_angles_degrees": [104.6, 107.5, 109.9, 110.7, 111.2, 112.6], "iao_charge": 0.36}], "new_bonds_angstrom": {"As77–Si263": 2.4, "As80–Si263": 2.39, "As94–Si263": 2.4, "As95–Si263": 2.36}, "largest_move_of_a_host_atom_angstrom": {"within 5 Å": 0.1, "beyond": 0.2}, "included_correction_for_periodic_images_eV": 0.05}], "passivated_in_HSE06": [{"charge": "+2", "net_spin_moment_mu_B": 0, "atoms": [{"atom": "Si263", "bonds_angstrom": {"As95": 2.349, "As80": 2.385, "As77": 2.387, "As94": 2.396}, "bond_angles_degrees": [100.1, 105.0, 111.6, 111.8, 113.5, 114.1], "iao_charge": 0.35}, {"atom": "H264", "bonds_angstrom": {"As94": 1.512}, "iao_charge": 0.03}, {"atom": "As94", "bonds_angstrom": {"H264": 1.512, "Si263": 2.396, "Ga102": 2.549, "In81": 2.73}, "bond_angles_degrees": [77.3, 82.4, 84.7, 116.3, 117.6, 119.5], "iao_charge": -0.08, "iao_charge_in_the_clean_stack": -0.22}, {"atom": "In97", "bonds_angstrom": {"O109": 2.033, "O107": 2.107, "O112": 2.212, "As91": 2.615}, "bond_angles_degrees": [80.3, 97.3, 110.3, 113.8, 122.0, 135.4], "iao_charge": 1.05, "iao_charge_in_the_clean_stack": 0.81}, {"atom": "In99", "bonds_angstrom": {"O105": 2.118, "O111": 2.13, "As89": 2.55, "As96": 2.821}, "bond_angles_degrees": [84.3, 99.9, 111.1, 112.2, 114.9, 134.0], "iao_charge": 0.87, "iao_charge_in_the_clean_stack": 0.95}, {"atom": "O184", "bonds_angstrom": {"Al202": 1.728, "Al143": 1.8, "Al207": 1.857}, "bond_angles_degrees": [87.9, 129.5, 132.1], "iao_charge": -0.91, "iao_charge_in_the_clean_stack": -0.9}, {"atom": "O112", "bonds_angstrom": {"Al180": 1.797, "Ga100": 1.919, "In97": 2.212}, "bond_angles_degrees": [104.7, 112.5, 137.9], "iao_charge": -0.83, "iao_charge_in_the_clean_stack": -0.86}, {"atom": "Al143", "bonds_angstrom": {"O105": 1.728, "O162": 1.732, "O238": 1.768, "O184": 1.8}, "bond_angles_degrees": [85.8, 95.7, 108.5, 111.7, 116.1, 131.2], "iao_charge": 1.31, "iao_charge_in_the_clean_stack": 1.33}], "new_bonds_angstrom": {"As77–Si263": 2.39, "As80–Si263": 2.38, "As94–Si263": 2.4, "As94–H264": 1.51, "As95–Si263": 2.35, "In97–O112": 2.21, "Al143–O184": 1.8}, "broken_bonds_angstrom": {"As94–In97": 4.34, "In99–O184": 2.96, "O112–Al143": 2.77}, "largest_move_of_a_host_atom_angstrom": {"within 5 Å": 0.51, "beyond": 1.18}, "included_correction_for_periodic_images_eV": 0.15, "near_atoms_angstrom": {"Si263": [-0.97, -0.86, 0.59], "As94": [0.25, 0.71, 1.93], "H264": [-0.51, 1.75, 1.14], "As80": [0.43, -2.32, -0.68], "As77": [-2.27, 0.64, -0.74], "In65": [2.11, -0.84, -2.15], "Ga70": [-0.81, 2.12, -2.17], "In81": [2.25, 2.11, 0.72], "As78": [0.56, 3.57, -0.65], "As62": [0.52, 0.63, -3.62], "As95": [-2.3, -2.06, 2.11], "As73": [3.77, 0.63, -0.75], "Ga102": [-1.02, 1.75, 3.88], "In83": [1.91, -3.85, 0.91], "In85": [-3.84, 2.09, 0.87], "Ga72": [-0.93, -3.81, -2.16], "In69": [-3.87, -0.84, -2.22], "As91": [3.51, -2.11, 2.08], "Ga104": [-1.0, -3.69, 3.4], "In97": [3.31, -1.03, 4.46], "As89": [3.95, 3.48, 2.18], "O107": [3.71, 1.04, 4.49], "As96": [0.56, -5.44, 2.53], "O109": [1.93, -1.04, 5.95], "In99": [2.64, 4.92, 3.83], "O162": [1.5, -3.47, 5.68], "Ga100": [4.8, -3.73, 3.36], "O111": [2.73, 3.67, 5.56], "O105": [3.49, -4.9, 4.07], "O112": [4.89, -2.53, 4.86], "Al143": [2.97, -4.38, 5.63], "Al180": [-5.73, -1.94, 6.03], "Al207": [1.08, -4.32, 7.32], "Al202": [2.51, 4.53, 7.09], "O184": [2.05, -5.67, 6.49], "O238": [4.37, -4.41, 6.72]}}, {"charge": "+1", "net_spin_moment_mu_B": 1, "atoms": [{"atom": "Si263", "bonds_angstrom": {"H264": 1.545, "As95": 2.339, "As80": 2.361, "As94": 2.366}, "bond_angles_degrees": [101.4, 103.4, 106.1, 108.9, 115.1, 120.0], "iao_charge": 0.37}, {"atom": "H264", "bonds_angstrom": {"Si263": 1.545}, "iao_charge": -0.09}, {"atom": "As77", "bonds_angstrom": {"Ga70": 2.441, "In69": 2.604, "In85": 2.607}, "bond_angles_degrees": [113.3, 117.4, 122.3], "iao_charge": -0.1, "iao_charge_in_the_clean_stack": -0.17}], "new_bonds_angstrom": {"As80–Si263": 2.36, "As94–Si263": 2.37, "As95–Si263": 2.34, "Si263–H264": 1.55}, "largest_move_of_a_host_atom_angstrom": {"within 5 Å": 0.59, "beyond": 0.16}, "hirshfeld_spins": {"As77": 0.5, "Si263": 0.13}, "hyperfine_couplings_MHz": [{"atom": "As77", "isotope": "As-75", "isotropic": 188.0, "principal_values": [-3.6, -1.8, 569.3]}, {"atom": "Si263", "isotope": "Si-29", "isotropic": -226.8, "principal_values": [-272.6, -204.2, -203.5]}, {"atom": "As74", "isotope": "As-75", "isotropic": 69.9, "principal_values": [63.8, 65.9, 80.0]}, {"atom": "As61", "isotope": "As-75", "isotropic": 44.7, "principal_values": [37.5, 38.6, 58.0]}], "localised_orbitals": [{"eV": 0.85, "spin": "down", "filling": 0.0, "share_on_the_near_atoms": 0.71, "largest_shares": {"As77": 0.34, "H264": 0.12, "Si263": 0.09}}], "included_correction_for_periodic_images_eV": 0.05}, {"charge": "0", "net_spin_moment_mu_B": 0, "atoms": [{"atom": "Si263", "bonds_angstrom": {"H264": 1.528, "As77": 2.402, "As94": 2.406, "As80": 2.413}, "bond_angles_degrees": [86.3, 86.6, 88.2, 118.4, 119.5, 121.4], "iao_charge": 0.39}, {"atom": "H264", "bonds_angstrom": {"Si263": 1.528}, "iao_charge": -0.18}], "new_bonds_angstrom": {"As77–Si263": 2.4, "As80–Si263": 2.41, "As94–Si263": 2.41, "Si263–H264": 1.53}, "largest_move_of_a_host_atom_angstrom": {"within 5 Å": 0.29, "beyond": 0.07}, "included_correction_for_periodic_images_eV": 0.0}], "hydrogen's_vibrations_in_r²SCAN": {"charge": "+2", "stretches_with_only_that_bond's_atoms_moving_per_cm": [{"bond": "As94–H264", "length_angstrom": 1.51, "with_H": {"harmonic": 2192, "anharmonic_fundamental": 2109}, "with_D": {"harmonic": 1561, "anharmonic_fundamental": 1519}}], "harmonic_modes_of_its_H_with_all_other_atoms_held_per_cm": [597, 645, 2180], "their_zero_point_energy_eV": {"H": 0.212, "D": 0.15}}, "higher_forms_with_the_passivant": {"charge +2": {"r²SCAN": [{"eV_higher": 0.33, "net_spin_moment_mu_B": 0, "new_bonds_angstrom": {"As77–Si263": 2.4, "As78–H264": 1.53, "As80–Si263": 2.4, "In81–H264": 2.08, "As94–Si263": 2.36, "As95–Si263": 2.37, "In97–O112": 2.25, "Al143–O184": 1.81}, "broken_bonds_angstrom": {"As78–In81": 3.59, "As94–In97": 3.65, "In99–O184": 2.92, "O112–Al143": 2.7}}, {"eV_higher": 0.48, "net_spin_moment_mu_B": 0, "new_bonds_angstrom": {"As77–Si263": 2.42, "As77–H264": 1.53, "As80–Si263": 2.37, "As94–Si263": 2.39, "As95–Si263": 2.35}, "broken_bonds_angstrom": {"As77–In85": 3.57}}, {"eV_higher": 0.86, "net_spin_moment_mu_B": 0, "new_bonds_angstrom": {"As77–H264": 1.6, "As80–Si263": 2.34, "As94–Si263": 2.33, "As95–Si263": 2.29, "Si263–H264": 1.81}}, {"eV_higher": 0.92, "net_spin_moment_mu_B": 0, "new_bonds_angstrom": {"As77–Si263": 2.34, "As80–H264": 1.6, "As94–Si263": 2.32, "As95–Si263": 2.3, "Si263–H264": 1.78}}]}, "charge +1": {"HSE06": [{"eV_higher": 0.08, "net_spin_moment_mu_B": 1, "new_bonds_angstrom": {"As77–Si263": 2.37, "As80–Si263": 2.37, "As95–Si263": 2.34, "Si263–H264": 1.55}}], "r²SCAN": [{"eV_higher": 0.04, "net_spin_moment_mu_B": 1, "new_bonds_angstrom": {"As77–Si263": 2.37, "As80–H264": 1.91, "As94–Si263": 2.37, "As95–Si263": 2.35, "Si263–H264": 1.56}}, {"eV_higher": 0.08, "net_spin_moment_mu_B": 1, "new_bonds_angstrom": {"As77–Si263": 2.37, "As80–Si263": 2.37, "As95–Si263": 2.34, "Si263–H264": 1.56}}]}, "charge 0": {"r²SCAN": [{"eV_higher": 0.68, "net_spin_moment_mu_B": 0, "new_bonds_angstrom": {"Ga70–H264": 1.65, "As77–Si263": 2.39, "As80–Si263": 2.41, "As94–Si263": 2.41, "As95–Si263": 2.36}, "broken_bonds_angstrom": {"As61–Ga70": 3.13}}, {"eV_higher": 0.75, "net_spin_moment_mu_B": 0, "new_bonds_angstrom": {"As80–Si263": 2.37, "As94–Si263": 2.36, "As95–Si263": 2.36, "Si263–H264": 1.5}}]}}, "run_times": ["r²SCAN relaxation in our DFT code, 32 runs (262 to 263 atoms): 151 to 1,150 s each on 16 vCPUs (AMD EPYC, Intel Xeon, Intel Xeon 6975P-C).", "search of the defect's forms with the learned potential PET-MAD, 6 runs (262 to 263 atoms): 88 to 485 s each on 16 vCPUs (AMD EPYC, Intel Xeon).", "r²SCAN single point with a search for lower states in our DFT code, 4 runs (262 to 263 atoms): 114 to 402 s each on 32 vCPUs (AMD EPYC, AMD EPYC 9755, Intel Xeon).", "r²SCAN rough single points on the proposed forms in our DFT code, 16 runs (262 to 263 atoms): 82 to 648 s each on 16 vCPUs (AMD EPYC, AMD EPYC 9755, Intel Xeon, Intel Xeon 6975P-C, Intel Xeon Platinum 8259CL, Intel Xeon Platinum 8375C, Intel Xeon Platinum 8488C).", "r²SCAN relaxation in our DFT code, 44 runs (262 to 263 atoms): 14 to 31 s each on one H100.", "relaxations with a learned potential, and not DFT, 16 runs (262 to 263 atoms): 6 to 14 s each on one shared H100.", "r²SCAN single point with a search for lower states in our DFT code, 6 runs (262 to 263 atoms): 16 to 19 s each on one H100.", "HSE06 relaxation in our DFT code, 6 runs (262 to 263 atoms): 295 to 912 s each on 32 vCPUs (AMD EPYC, AMD EPYC 9755, Intel Xeon).", "HSE06 single point with a search for lower states in our DFT code (262 atoms): 55 s on one H200.", "HSE06 relaxation in our DFT code, 9 runs (262 to 263 atoms): 22 to 42 s each on one H100.", "HSE06 single point with a search for lower states in our DFT code, 6 runs (262 to 263 atoms): 54 to 62 s each on one H100.", "HISS single point with a search for lower states in our DFT code, 7 runs (262 to 263 atoms): 71 to 74 s each on one H100.", "TASK single point with a search for lower states in our DFT code, 6 runs (262 to 263 atoms): 16 to 22 s each on one H100.", "TASK single point with a search for lower states in our DFT code (262 atoms): 143 s on 32 vCPUs (AMD EPYC).", "r²SCAN displacements of hydrogen in our DFT code (263 atoms): 1,147 s on 16 vCPUs (AMD EPYC 9755).", "HSE06 single point with a search for lower states in our DFT code, 3 runs (263 atoms): 969 to 1,308 s each on 60 vCPUs (AMD EPYC, Intel Xeon)."]}